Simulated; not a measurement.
{"formula": "La4NiCu3", "space_group": "Pmm2", "property": "electric field gradients and quadrupole couplings", "method": {"name": "r²SCAN", "program": "our DFT code", "known_error": "In our tests on 74 crystals, none a known magnet or with a U, 83 quadrupole couplings lay typically 10% from the measured ones, but small ones can be far off, and in four salts with nearly degenerate d orbitals Fe's Mössbauer splittings were mostly 1.6 to 3 times too large."}, "notes": ["The gradients are for atoms at rest. Vzz is the tensor's principal value of largest size. A coupling is the size of eQVzz/h, for the isotope's tabulated quadrupole moment Q (Stone, IAEA, INDC(NDS)-0833, 2021). A site's number counts its element's sites in the structure's order.", "The gradient at Ni is less sure than the known error says. In our repeats of gradients over 0.3 × 10²¹ V/m² that passed our other checks, our DFT code's and VASP's sizes differed by over a quarter at 17 of 48 sites of Ni and 12 of 44 of Ir, against 4% of all others."], "caution": "Some of these results are doubtful; see the notes after them.", "values": {"sites": {"La1": {"Vzz_1e21_V_per_m2": -5.7, "asymmetry": 0.76, "isotope": "139La", "quadrupole_coupling_size_MHz": 28.4, "highest_NQR_line_MHz": 5.71}, "La2": {"Vzz_1e21_V_per_m2": -6.16, "asymmetry": 0.59, "isotope": "139La", "quadrupole_coupling_size_MHz": 30.7, "highest_NQR_line_MHz": 6.34}, "La3": {"Vzz_1e21_V_per_m2": 6.53, "asymmetry": 0.84, "isotope": "139La", "quadrupole_coupling_size_MHz": 32.5, "highest_NQR_line_MHz": 6.44}, "La4": {"Vzz_1e21_V_per_m2": 6.64, "asymmetry": 0.18, "isotope": "139La", "quadrupole_coupling_size_MHz": 33.1, "highest_NQR_line_MHz": 7.06}, "Ni": {"Vzz_1e21_V_per_m2": -4.68, "asymmetry": 0.04, "isotope": "61Ni", "quadrupole_coupling_size_MHz": 18.3, "highest_NQR_line_MHz": 9.18}, "Cu1": {"Vzz_1e21_V_per_m2": -5.17, "asymmetry": 0.62, "Vzz_axis": "along b", "isotope": "63Cu", "quadrupole_coupling_size_MHz": 27.5, "highest_NQR_line_MHz": 14.6}, "Cu2": {"Vzz_1e21_V_per_m2": -4.4, "asymmetry": 0.84, "Vzz_axis": "along b", "isotope": "63Cu", "quadrupole_coupling_size_MHz": 23.4, "highest_NQR_line_MHz": 13.0}, "Cu3": {"Vzz_1e21_V_per_m2": -4.79, "asymmetry": 0.43, "Vzz_axis": "along b", "isotope": "63Cu", "quadrupole_coupling_size_MHz": 25.5, "highest_NQR_line_MHz": 13.1}}}, "structure": {"cell": {"a": 3.985, "b": 4.556, "c": 10.759}, "sites": [["La", "1a", 0, 0, 0], ["La", "1b", 0, 0.5, 0.2909], ["La", "1c", 0.5, 0, 0.5214], ["La", "1d", 0.5, 0.5, 0.7907], ["Ni", "1a", 0, 0, 0.7129], ["Cu", "1b", 0, 0.5, 0.5898], ["Cu", "1c", 0.5, 0, 0.2094], ["Cu", "1d", 0.5, 0.5, 0.086]], "relaxed_in": "r²SCAN", "starting_structure": "a calculated one from the Alexandria database"}, "ground_state": {"method": "r²SCAN", "program": "our DFT code", "energy_above_hull_meV_per_atom": 18, "magnetic_order": "ferromagnetic", "kind_of_order_is_decided_in_this_method": false}, "notes_on_the_results": {"notes": ["The run for the nuclei lost most of the crystal's weak moments, so its values aren't those of the magnetic state.", "By Löwdin's projections, Cu1's d orbitals hold 9.68 electrons, and dxy + dx²−y² − (dxz + dyz)/2 − dz² is 0.00, with z along the axis of Vzz; Cu2's d orbitals hold 9.70 electrons, and dxy + dx²−y² − (dxz + dyz)/2 − dz² is 0.00, with z along the axis of Vzz; Cu3's d orbitals hold 9.69 electrons, and dxy + dx²−y² − (dxz + dyz)/2 − dz² is −0.01, with z along the axis of Vzz. These counts move charge from anions to cations, so they compare only between sites with like neighbours, and to about 0.03 electron. A positive imbalance makes Vzz more positive, but uneven p orbitals, which aren't counted, often outweigh it.", "At La1, La2, La3, La4 and Ni, a coarser mesh of k-points may change the gradient by up to a quarter, or by 0.04 × 10²¹ V/m² where it is small.", "Where the asymmetry is near 1, Vzz's sign and axis say little.", "The remaining notes are on the crystal's structure and ground state.", "Another structure of this formula, one built by analogy with a form of Nd₄NiCu₃, in space group Pm, lies 10 meV per atom below the crystal.", "The magnetic order is undecided, since the lowest states are too close to rank with confidence. DFT often gives a metal weak moments that the real one lacks, so this one's may not be real."]}, "run_times": {"this_property": ["Our DFT code, r²SCAN single point with electric field gradients, 2 runs (8 atoms, spin-polarised): 5.1 min (960 k-points) and 6.2 min (1,950 k-points) on 16 vCPUs (AMD EPYC).", "Our DFT code, r²SCAN single point, 2 runs (8 atoms, 432 k-points, spin-polarised): 94 s to 3.2 min each on 16 vCPUs (AMD EPYC).", "Together these used 4.3 vCPU-hours."]}}